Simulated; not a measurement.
{"material": "amorphous SiO₂/largely crystalline HfO₂ with an oxide layer of Al", "family": "dipole layers between amorphous silica and largely crystalline hafnia", "design": {"dopant": "Al", "codopant": null, "share": 50}, "added_cations_1e14_per_cm2": {"Al": 7.26}, "method": "Learned potentials made this structure. NEP89 quenched the two films, and PET-MAD relaxed them, and then, with every mass set to 25 u, melted the middle of the stack at 5000 K, held it at 3200 K for 4.5 ps, cooled it to 1400 K in 9 ps and then to 100 K, and relaxed it. r²SCAN at 500 eV (PAW, Γ point, dipole correction) then relaxed it for up to 12 steps, towards 0.12 eV/Å. Atoms tagged 0 stayed where the potentials put them, and those tagged 2 moved as one body. The undoped stacks' and crystalline oxides' values were calculated beforehand in the DFT code, with the same PAW files. A threshold shift is the vacuum step of a blank, which is the same stack with a layer of HfO₂, less this stack's.", "check_against_measurements": "This method missed its check: for six elements, differences between mean shifts were 0.32 V off, where 0.25 was allowed and predicting no change gives 0.44. That supports a large change's direction, and not its size. The other quantities are unchecked. Measured with Al alone, in other stacks: +40 mV for each 10¹⁴/cm² (Suarez-Segovia et al., IEEE Electron Device Letters), and +0.12 V for 0.56 nm of its oxide (Zheng et al., IEEE Transactions on Electron Devices, 2022).", "limits": "There is no silicon channel, gate metal or fixed charge, and the layer was put at the interface by hand. The potentials have no explicit long-range electrostatics. PET-MAD's energies favour large dipoles more than r²SCAN's do, so it probably exaggerates differences between layers. The slab's free faces can set its gap. The melt's height is fixed by an assumed volume for each oxide, which the added thickness mostly repeats.", "note": "This is one small glass. Its step scatters from glass to glass by 0.6 to 1.2 V, depending on the layer, so only the mean of many is a prediction. A state's shares are as the DFT code divides it among the atoms, and another division would give other shares.", "zero_of_the_shifts": "The blank only adds HfO₂ to HfO₂, which should shift nothing, yet its vacuum step lies 0.26 ± 0.05 V from that of the stack with no layer, for an unknown cause. So the zero of these shifts is unsure by about that much, and those from the blank were mostly more negative than the measured ones.", "threshold_shift_of_all_cells_V": {"mean": 0.183, "standard_error": 0.08, "cells": 128, "mean_from_the_stack_with_no_layer": 0.448}, "r2SCAN": {"vacuum_step_hafnia_less_silica_eV": -2.785, "slab_gap_eV": 3.68, "highest_filled_state_shares": {"O": 0.96, "Si": 0.03, "Hf": 0.0, "Al": 0.0}, "lowest_empty_state_shares": {"O": 0.4, "Si": 0.0, "Hf": 0.6, "Al": 0.0}, "threshold_shift_V": 0.782, "largest_force_left_eV_per_angstrom": 0.068, "dopants": {"Al": {"effective_coordination_number": 4.09, "oxygen_bond_angstrom": 1.792, "share_of_its_oxygens_on_Si": 0.73, "share_of_its_oxygens_on_Hf": 0.35}}, "Si_O_Si_bridges": 36, "oxygens_on_one_Si": 23, "O_O_bonds": 0}, "structure_from_the_learned_potentials": {"cell_angstrom": [10.5, 10.5, 29.0], "elements": "O O Si O Si Si Si O O O O Si O O O O O O O Si O Si O Si O Si Si O O Si O Si O O O O O Si O O Si O Si Si O O Si O O O O Si Si O O O Si O Si O O O O O O O O Si O Si Si O Hf O O Hf O Hf O O Hf O Hf O O O O O Hf Hf O O Hf O O O O Hf O O Hf O O O O O O O Hf Hf O O O O Hf O Hf O Hf Hf O O Hf Hf Hf O O Hf O O Hf O Hf O O O O Hf O Hf O O O O Al O Al O O O O O O O Al O Al O Al Al O Al O Al", "tags": "01110001101101101001010101101101101111000100010111111011000110001001110122111111122221211221121121211211112212212122222112221121222221112211212111111111111111111111", "positions_angstrom": [[1.367, 3.552, 9.239], [10.082, 3.118, 11.011], [6.871, 4.896, 9.828], [5.153, 3.15, 13.27], [2.68, 0.043, 7.444], [1.785, 3.06, 7.743], [7.221, 2.867, 6.128], [3.903, 0.874, 12.958], [8.818, 8.063, 10.588], [1.906, 1.447, 7.676], [8.07, 10.022, 13.335], [2.301, 1.244, 12.958], [5.672, 4.278, 8.831], [1.459, 1.136, 16.45], [6.443, 5.281, 14.028], [3.459, 10.0, 8.79], [1.07, 5.689, 13.879], [0.466, 3.497, 6.818], [2.461, 7.602, 8.77], [8.952, 2.178, 16.047], [6.526, 1.433, 5.727], [1.242, 5.697, 12.282], [8.234, 2.994, 7.48], [8.979, 9.501, 9.913], [9.153, 5.465, 6.75], [3.567, 7.735, 12.304], [7.921, 0.627, 12.189], [6.089, 9.77, 6.961], [8.884, 0.244, 10.921], [5.368, 1.528, 13.146], [8.081, 5.749, 9.069], [9.45, 7.405, 11.963], [1.864, 1.788, 11.466], [5.876, 3.805, 6.341], [1.628, 3.869, 16.147], [10.367, 6.116, 11.519], [6.172, 5.85, 10.94], [1.168, 3.13, 10.817], [10.291, 7.312, 8.063], [7.688, 7.738, 7.538], [4.943, 3.433, 7.652], [6.301, 0.907, 11.967], [8.811, 6.591, 7.871], [9.366, 3.856, 6.598], [3.839, 0.305, 6.296], [3.865, 8.563, 10.959], [5.399, 0.698, 6.693], [1.794, 4.304, 11.711], [2.136, 2.426, 14.096], [8.844, 4.473, 13.055], [2.49, 6.668, 11.876], [9.445, 7.553, 16.041], [8.744, 3.421, 11.848], [5.242, 8.067, 8.751], [7.602, 3.735, 10.723], [7.876, 3.331, 15.655], [3.756, 8.474, 9.322], [8.5, 3.417, 5.208], [6.584, 8.789, 8.128], [5.248, 3.792, 15.913], [8.114, 7.06, 12.82], [1.533, 9.385, 7.148], [3.312, 3.668, 7.441], [7.314, 9.8, 9.177], [6.195, 1.214, 14.561], [0.505, 9.265, 9.54], [5.182, 1.82, 7.883], [1.287, 2.404, 15.476], [8.434, 2.062, 12.675], [5.087, 4.343, 14.372], [1.046, 8.33, 8.326], [0.017, 8.351, 12.67], [8.396, 9.722, 22.257], [4.898, 0.657, 23.784], [3.777, 5.253, 14.366], [1.445, 0.277, 18.213], [1.361, 9.38, 20.098], [5.047, 5.603, 17.678], [8.264, 9.478, 19.982], [4.923, 9.376, 20.127], [10.042, 2.981, 19.599], [10.143, 5.59, 21.976], [1.391, 4.471, 22.261], [3.146, 0.334, 21.973], [3.144, 5.581, 21.966], [9.386, 2.117, 17.634], [10.146, 0.339, 21.965], [0.683, 1.455, 19.58], [1.516, 5.338, 18.025], [6.645, 7.057, 23.358], [1.393, 0.656, 23.786], [4.679, 6.959, 19.158], [4.734, 0.421, 18.367], [1.391, 3.098, 23.735], [3.392, 4.523, 18.207], [8.223, 0.68, 16.062], [4.89, 3.099, 23.739], [8.416, 5.633, 18.41], [3.143, 3.055, 21.779], [5.826, 9.127, 15.175], [6.637, 2.993, 19.637], [8.392, 5.91, 23.792], [3.005, 8.322, 13.81], [5.072, 7.026, 16.168], [1.449, 6.96, 19.284], [1.454, 4.082, 20.01], [10.144, 8.312, 21.778], [6.644, 8.311, 21.774], [6.615, 8.165, 19.651], [10.145, 7.06, 23.363], [4.895, 5.908, 23.78], [8.446, 6.971, 19.895], [10.146, 3.063, 21.778], [8.353, 4.295, 20.084], [3.145, 7.054, 23.354], [3.145, 8.307, 21.77], [10.146, 1.806, 23.359], [6.646, 0.338, 21.967], [6.646, 1.804, 23.363], [3.34, 3.115, 19.736], [8.294, 1.709, 19.86], [8.396, 0.656, 23.785], [1.394, 9.721, 22.256], [3.145, 1.804, 23.363], [10.117, 8.272, 19.525], [4.994, 4.263, 20.181], [8.394, 8.351, 23.731], [3.097, 8.185, 19.664], [4.894, 8.349, 23.728], [8.397, 3.098, 23.733], [4.894, 4.466, 22.26], [6.646, 5.586, 21.969], [8.395, 4.473, 22.263], [10.202, 2.39, 15.08], [2.997, 1.517, 18.656], [9.742, 7.23, 17.679], [1.397, 8.35, 23.729], [4.896, 9.72, 22.257], [5.05, 1.753, 19.9], [8.269, 0.418, 18.316], [1.397, 5.909, 23.787], [6.677, 4.506, 18.147], [6.64, 3.059, 21.782], [2.232, 6.335, 16.522], [6.484, 8.208, 16.604], [10.051, 9.822, 18.177], [8.177, 4.806, 14.598], [4.574, 1.043, 16.576], [6.607, 1.763, 17.861], [5.062, 7.372, 12.999], [10.135, 4.57, 18.191], [1.451, 0.011, 13.503], [0.21, 8.269, 15.371], [3.138, 9.477, 18.141], [4.592, 7.934, 14.689], [8.114, 8.543, 15.923], [1.04, 8.888, 13.93], [8.854, 6.028, 15.708], [2.182, 5.266, 15.12], [7.306, 10.145, 14.859], [6.875, 6.992, 17.887], [5.886, 2.116, 16.156], [6.491, 9.514, 17.987], [6.55, 6.396, 12.523]]}, "structure_after_r2SCAN": {"cell_angstrom": [10.5, 10.5, 29.0], "elements": "O O Si O Si Si Si O O O O Si O O O O O O O Si O Si O Si O Si Si O O Si O Si O O O O O Si O O Si O Si Si O O Si O O O O Si Si O O O Si O Si O O O O O O O O Si O Si Si O Hf O O Hf O Hf O O Hf O Hf O O O O O Hf Hf O O Hf O O O O Hf O O Hf O O O O O O O Hf Hf O O O O Hf O Hf O Hf Hf O O Hf Hf Hf O O Hf O O Hf O Hf O O O O Hf O Hf O O O O Al O Al O O O O O O O Al O Al O Al Al O Al O Al", "tags": "01110001101101101001010101101101101111000100010111111011000110001001110122111111122221211221121121211211112212212122222112221121222221112211212111111111111111111111", "positions_angstrom": [[1.367, 3.552, 9.239], [10.039, 3.078, 10.922], [6.854, 4.917, 9.795], [5.108, 3.198, 13.046], [2.68, 0.043, 7.444], [1.785, 3.06, 7.743], [7.221, 2.867, 6.128], [3.913, 0.871, 12.793], [8.791, 8.079, 10.48], [1.906, 1.447, 7.676], [7.926, 9.984, 13.059], [2.314, 1.227, 12.825], [5.672, 4.278, 8.831], [1.388, 1.27, 16.221], [6.418, 5.319, 13.816], [3.459, 10.0, 8.79], [1.04, 5.865, 13.713], [0.466, 3.497, 6.818], [2.461, 7.602, 8.77], [8.934, 2.224, 15.767], [6.526, 1.433, 5.727], [1.233, 5.717, 12.124], [8.234, 2.994, 7.48], [9.03, 9.521, 9.832], [9.153, 5.465, 6.75], [3.546, 7.7, 12.187], [7.873, 0.656, 11.97], [6.089, 9.77, 6.961], [8.941, 0.308, 10.783], [5.356, 1.582, 12.911], [8.081, 5.749, 9.069], [9.462, 7.41, 11.815], [1.832, 1.737, 11.346], [5.876, 3.805, 6.341], [1.589, 3.995, 15.893], [10.38, 6.136, 11.332], [6.136, 5.915, 10.851], [1.128, 3.095, 10.777], [10.291, 7.312, 8.063], [7.688, 7.738, 7.538], [4.943, 3.433, 7.652], [6.272, 1.003, 11.699], [8.811, 6.591, 7.871], [9.366, 3.856, 6.598], [3.839, 0.305, 6.296], [3.836, 8.637, 10.935], [5.399, 0.698, 6.693], [1.718, 4.251, 11.719], [2.157, 2.458, 13.906], [8.907, 4.466, 12.964], [2.539, 6.602, 11.679], [9.376, 7.604, 15.789], [8.728, 3.408, 11.777], [5.242, 8.067, 8.751], [7.554, 3.759, 10.711], [7.766, 3.319, 15.418], [3.756, 8.474, 9.322], [8.5, 3.417, 5.208], [6.584, 8.789, 8.128], [5.215, 3.931, 15.677], [8.157, 7.044, 12.718], [1.533, 9.385, 7.148], [3.312, 3.668, 7.441], [7.314, 9.8, 9.177], [6.209, 1.288, 14.309], [0.505, 9.265, 9.54], [5.182, 1.82, 7.883], [1.254, 2.527, 15.234], [8.389, 2.046, 12.589], [5.04, 4.41, 14.118], [1.046, 8.33, 8.326], [0.028, 8.39, 12.468], [8.367, 9.858, 21.933], [4.869, 0.794, 23.46], [3.726, 5.303, 14.079], [1.42, 0.375, 17.949], [1.352, 9.509, 19.786], [5.013, 5.676, 17.398], [8.227, 9.603, 19.688], [4.89, 9.502, 19.819], [10.016, 3.091, 19.285], [10.114, 5.726, 21.651], [1.363, 4.607, 21.937], [3.117, 0.47, 21.648], [3.115, 5.717, 21.642], [9.364, 2.211, 17.352], [10.117, 0.475, 21.64], [0.677, 1.586, 19.301], [1.496, 5.442, 17.766], [6.617, 7.193, 23.033], [1.365, 0.792, 23.461], [4.643, 7.071, 18.868], [4.713, 0.551, 18.016], [1.362, 3.234, 23.411], [3.366, 4.6, 17.916], [8.249, 0.715, 15.781], [4.862, 3.236, 23.415], [8.392, 5.741, 18.107], [3.115, 3.192, 21.455], [5.75, 9.265, 14.991], [6.63, 3.099, 19.324], [8.364, 6.046, 23.467], [2.945, 8.3, 13.657], [5.053, 7.111, 15.92], [1.421, 7.088, 18.994], [1.437, 4.217, 19.701], [10.116, 8.449, 21.454], [6.616, 8.447, 21.45], [6.583, 8.273, 19.351], [10.117, 7.196, 23.039], [4.866, 6.044, 23.456], [8.422, 7.093, 19.61], [10.117, 3.199, 21.453], [8.332, 4.418, 19.775], [3.117, 7.191, 23.03], [3.116, 8.443, 21.446], [10.118, 1.942, 23.035], [6.618, 0.474, 21.643], [6.617, 1.94, 23.038], [3.321, 3.21, 19.424], [8.288, 1.825, 19.585], [8.367, 0.792, 23.461], [1.366, 9.857, 21.932], [3.116, 1.94, 23.039], [10.099, 8.372, 19.228], [4.973, 4.384, 19.857], [8.366, 8.488, 23.406], [3.09, 8.313, 19.338], [4.865, 8.485, 23.404], [8.368, 3.234, 23.408], [4.866, 4.602, 21.936], [6.617, 5.722, 21.645], [8.366, 4.609, 21.938], [10.172, 2.538, 14.817], [2.976, 1.594, 18.377], [9.701, 7.339, 17.417], [1.368, 8.486, 23.405], [4.868, 9.856, 21.932], [5.034, 1.88, 19.564], [8.254, 0.508, 18.05], [1.368, 6.045, 23.462], [6.662, 4.598, 17.84], [6.611, 3.195, 21.457], [2.299, 6.443, 16.302], [6.447, 8.289, 16.349], [10.028, 9.924, 17.898], [8.108, 4.851, 14.414], [4.584, 1.275, 16.282], [6.636, 1.848, 17.577], [5.057, 7.438, 12.883], [10.114, 4.682, 17.889], [1.47, 0.016, 13.419], [0.164, 8.286, 15.154], [3.126, 9.583, 17.799], [4.546, 8.069, 14.512], [8.055, 8.583, 15.627], [1.032, 8.889, 13.745], [8.759, 6.054, 15.564], [2.182, 5.387, 14.896], [7.254, 10.217, 14.608], [6.842, 7.085, 17.622], [5.97, 2.287, 15.869], [6.472, 9.606, 17.697], [6.552, 6.495, 12.394]]}, "run_times": ["melt and quench of 2 cells with the learned potential PET-MAD, 64 runs (164 atoms): 2,243 to 5,578 s each on 4 vCPUs (AMD EPYC, Intel Xeon).", "r²SCAN relaxation, 128 runs (164 atoms): 92 to 671 s each on 16 vCPUs (AMD EPYC, Intel Xeon).", "HSE06 single point, 4 runs (164 atoms): 344 to 856 s each on 16 vCPUs (AMD EPYC, Intel Xeon)."]}